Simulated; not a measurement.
{"formula": "YbCd(OH)2Br2", "space_group": "P3m1", "property": "electric field gradients and quadrupole couplings", "method": {"name": "r²SCAN+rVV10", "program": "dft", "known_error": "In our tests on 74 crystals, none a known magnet or with a U, 83 quadrupole couplings lay typically 10% from the measured ones, but small ones can be far off, and in four salts with nearly degenerate d orbitals Fe's Mössbauer splittings were mostly 1.6 to 3 times too large."}, "notes": ["The gradients are for atoms at rest. Vzz is the tensor's principal value of largest size. A coupling is the size of eQVzz/h, for the isotope's tabulated quadrupole moment Q (Stone, IAEA, INDC(NDS)-0833, 2021). A site's number counts its element's sites in the structure's order.", "Spin–orbit coupling is left out, which can move the gradients at and beside Yb. In our tests it moved some heavy elements' by next to nothing, and Bi's in Bi₂Se₃ by over half.", "The gradients are those of the magnetic state, whose order, uneven filling of the orbitals or slight distortion can give a site a gradient or an asymmetry that the structure's symmetry forbids. Where it makes a site's atoms differ, the largest is given. An NQR line leaves out the hyperfine field of that order, which would split it.", "Our tests had no ²H. Where water or a CH₃, NH₃ or NH₄ group turns, a measured coupling is an average, and can be far smaller.", "The remaining notes are on the crystal's structure and ground state.", "r²SCAN binds trivalent Yb too weakly, by about 0.6 eV for each Yb atom beyond its usual error, and divalent YbCl₂ by 0.4, in our tests against measurement.", "r²SCAN+rVV10 can give a metal moments that are too large, or that the real one lacks, and can choose the wrong order."], "caution": "The crystal's structure or ground state is in some doubt; see the notes after the results.", "values": {"sites": {"Yb": {"Vzz_1e21_V_per_m2": null}, "Cd": {"Vzz_1e21_V_per_m2": 9.44, "asymmetry": 0.0}, "O1": {"Vzz_1e21_V_per_m2": 10.8, "asymmetry": 0.0, "isotope": "17O", "quadrupole_coupling_size_MHz": 6.72, "highest_NQR_line_MHz": 2.01}, "O2": {"Vzz_1e21_V_per_m2": 8.81, "asymmetry": 0.0, "isotope": "17O", "quadrupole_coupling_size_MHz": 5.45, "highest_NQR_line_MHz": 1.64}, "H1": {"Vzz_1e21_V_per_m2": 4.04, "asymmetry": 0.0, "isotope": "2H", "quadrupole_coupling_size_MHz": 0.279, "highest_NQR_line_MHz": 0.21}, "H2": {"Vzz_1e21_V_per_m2": 4.14, "asymmetry": 0.0, "isotope": "2H", "quadrupole_coupling_size_MHz": 0.286, "highest_NQR_line_MHz": 0.215}, "Br1": {"Vzz_1e21_V_per_m2": 8.77, "asymmetry": 0.0, "Vzz_axis": "along c", "isotope": "79Br", "quadrupole_coupling_size_MHz": 65.5, "highest_NQR_line_MHz": 32.7}, "Br2": {"Vzz_1e21_V_per_m2": 6.79, "asymmetry": 0.0, "Vzz_axis": "along c", "isotope": "79Br", "quadrupole_coupling_size_MHz": 50.7, "highest_NQR_line_MHz": 25.3}}}, "structure": {"cell": {"a": 3.852, "c": 10.352}, "sites": [["Yb", "1a", 0, 0, 0], ["Cd", "1b", "1/3", "2/3", 0.4886], ["O", "1c", "2/3", "1/3", 0.0622], ["O", "1c", "2/3", "1/3", 0.5482], ["H", "1c", "2/3", "1/3", 0.1561], ["H", "1c", "2/3", "1/3", 0.642], ["Br", "1a", 0, 0, 0.3004], ["Br", "1b", "1/3", "2/3", 0.8124]], "relaxed_in": "r²SCAN+rVV10", "starting_structure": "a calculated one from the Open Quantum Materials Database"}, "ground_state": {"method": "r²SCAN+rVV10", "program": "dft", "energy_above_hull_meV_per_atom": 67, "magnetic_order": "ferromagnetic", "kind_of_order_is_decided_in_this_method": false}, "notes_on_the_results": {"notes": ["In 10²¹ V/m², Vzz comes out as +15.2 (asymmetry 0.00) at Yb. That isn't given as a value, since the f shell may be partly filled, and this calculation can't be relied on for which of its orbitals are filled.", "By Löwdin's projections, Br1's p orbital along the axis of Vzz holds 1.82 electrons, and the two across it 1.89 each on average; Br2's p orbital along the axis of Vzz holds 1.79 electrons, and the two across it 1.81 each on average. These counts move charge from anions to cations, so they compare only between sites with like neighbours, and to about 0.03 electron. In our tests an imbalance of under 0.2 electron followed the gradient poorly.", "At Cd, O1, O2, H1 and H2, a coarser mesh of k-points may change the gradient by up to a quarter, or by 0.04 × 10²¹ V/m² where it is small.", "The remaining notes are on the crystal's structure and ground state.", "The magnetic order is undecided, since the lowest states are too close to rank with confidence.", "r²SCAN puts ytterbium's filled 4f states too high, which often closes a gap, and then makes its magnetic order unreliable. In that functional the crystal's electrons nearly fill whole bands, so the real one may well be a semiconductor.", "Spin–orbit coupling takes the ground state's density of states at the Fermi level from 0.40 to 0.64 per eV per atom. So large a change may come from a sharp peak, and is then unreliable.", "Spin–orbit coupling takes the ground state's largest spin moment from 0.18 to 0.12 μB.", "Its moment on Yb probably comes from its 4f states lying too high, since divalent Yb has none."]}, "run_times": {"this_property": ["r²SCAN+rVV10 single point with electric field gradients, 2 runs (8 atoms, spin-polarised): 50 s (1,734 k-points) and 1.8 min (3,087 k-points) on 16 vCPUs.", "r²SCAN+rVV10 single point (8 atoms, 960 k-points, spin-polarised): 22 s on 16 vCPUs (Intel Xeon).", "Together these used 48 vCPU-minutes."]}}